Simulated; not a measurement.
{"material": "amorphous Si₅₅N₂₂H₁₇O₆ at 2.617 g/cm³", "nominal_atomic_percent": {"H": 17.0, "N": 22.0, "O": 6.0, "Si": 55.0}, "how_its_cells_were_made": "Learned potentials (NEPs) cooled 6 melts of about 114 atoms (starting temperature 3200 to 3800 K) at 7 to 120 K/ps, at the stated density. Of several coolings of each, the amorphous one of lowest energy was annealed by the learned potential PET-MAD. The amorphous ones were 5 from NEP89 and 1 from the NEP fitted to PBEsol. VASP, in r²SCAN+rVV10 without spin, then relaxed each glass's atoms at 0 K. Springs hindered gas molecules from forming while it was hot, and O from bonding to C or H. The density is an input. So fast a quench leaves far more dangling bonds than a real film has, and the composition may really crystallise or unmix.", "cells": 6, "density": {"method": "It's an input.", "g_per_cm3": 2.62}, "pressure": {"method": "The static pressure at that density, in r²SCAN+rVV10 by our DFT code.", "known_error": "It was within 1.5 GPa of VASP's in 19 films. It depends on the quench, and isn't a prediction of a deposited film's stress.", "gpa": 5.7}, "thermal_conductivity": {"method": "Calculated by the harmonic theory of Allen and Feldman, in r²SCAN+rVV10 without spin, by our plane-wave PAW DFT code. That relaxed each cell's atoms again at its volume, to 0.003 eV/Å, and found its force constants by perturbation theory, at 500 eV and the k-point (¼, ¼, ¼). They were interpolated to 4×4×4 wavevectors, with the long-ranged forces of the Born charges. Those forces are left out in cells 1, 2, 3 and 4, and the levels there are smeared by 0.05 eV. A mode's diffusivity sums its couplings to the others by the heat flux, and we gave that sum's delta function a Gaussian's standard deviation of 1.4 meV, which is four spacings of the lower half of the modes. The modes have Bose–Einstein statistics, and the structure is frozen at every temperature. Anharmonicity, the long free paths of sound waves, any electrons' heat and a film's interfaces are left out.", "known_error": "It failed its check, and can read far too low. For 17 films of silicon nitride, silicon and carbon at room temperature, it gave a median 0.7 of the measured value, and 0.4 to 1.0 for eight in ten. It told them apart no better than one constant does. Hydrogenated silicon came out at a third of the measured value, and a bulk diamond-like carbon at under a tenth. Three carbon films read 0.8 to 1.5 at room temperature, and 0.4 to 0.9 at 100 K.", "numerical_tests": "In tests on ten networks' cells, more k-points moved the value at 300 K by 1% or less, and the Born charges' forces by up to 3%. Twice the atoms raised silicon's by 11%. VASP's force constants, with our own sum, agreed within about 1% in one cell.", "cautions": ["Some of these results are doubtful; see the notes after them."], "at_300_k_w_per_m_k": 0.81, "its_standard_error_over_the_cells": 0.02, "by_cell_at_300_k_w_per_m_k": {"1": 0.795, "2": 0.802, "3": 0.886, "4": 0.79, "5": 0.778, "6": 0.812}, "thermal_diffusivity_at_300_k_mm2_per_s": 0.408, "by_temperature_w_per_m_k": {"100 K": 0.41, "150 K": 0.578, "200 K": 0.688, "250 K": 0.76, "300 K": 0.81, "400 K": 0.872, "500 K": 0.906, "600 K": 0.927}, "notes_on_the_results": {"cautions": ["In cells 1, 2, 3, 5 and 6, halving or doubling the Gaussian changes the value at 100 K by 10 to 15%.", "Cell 3: Its response to a field was very uneven, or off by over 10% by the program's estimate, so it was run again without the field.", "Cell 4: Its response to a field was very uneven, or off by over 10% by the program's estimate, so it was run again without the field."]}}, "minimum_thermal_conductivity": {"method": "Cahill and Pohl's formula, for comparison, with the speeds of sound from Voigt's averages of VASP's r²SCAN+rVV10 elastic constants. For those a learned potential proposed how the ions follow a strain.", "known_error": "For 17 films, the value at 300 K was a median 0.75 of the measured one, and 0.55 to 1.5 for eight in ten. It told them apart no better than one constant does.", "longitudinal_and_transverse_speeds_km_per_s": [8.29, 4.65], "at_300_k_w_per_m_k": 1.4, "at_high_temperature_w_per_m_k": 1.8}, "thermodynamics": {"method": "Our harmonic sums over the same r²SCAN+rVV10 modes of our DFT code, at constant volume.", "known_error": "They weren't checked against measurements. They leave out anharmonicity, expansion, the glass transition and the configurational entropy.", "heat_capacity_j_per_g_k": {"100 K": 0.244, "150 K": 0.407, "200 K": 0.548, "250 K": 0.665, "300 K": 0.76, "400 K": 0.897, "500 K": 0.986, "600 K": 1.05}, "vibrational_entropy_at_300_k_j_per_k_and_mole_of_atoms": 13.1, "zero_point_energy_mev_per_atom": 112.0}, "vibrations": {"method": "Our sums over the same harmonic r²SCAN+rVV10 modes and Allen–Feldman diffusivities of our DFT code, with the cells pooled. A participation ratio is 1 where all atoms share a mode's energy equally.", "known_error": "They weren't checked against measurements. In four cells of various glasses, VASP's wavenumbers agreed within about 5 cm⁻¹ (root mean square). So small a cell describes the lowest band poorly, and overstates a localised mode's participation ratio.", "columns": ["per cent of the modes", "their mean diffusivity in mm²/s", "per cent of the conductivity at 300 K", "their mean participation ratio at Γ", "per cent of the infrared intensity at Γ, by the Born charges of cells 5 and 6"], "by_wavenumber_per_cm": {"0 to 200": [15.9, 0.733, 46.1, 0.37, 0.9], "200 to 400": [24.4, 0.46, 38.9, 0.41, 3.9], "400 to 600": [21.9, 0.199, 11.8, 0.29, 10.5], "600 to 800": [13.1, 0.076, 1.8, 0.12, 19.4], "800 to 1000": [14.3, 0.079, 1.2, 0.12, 46.7], "1000 to 1200": [4.6, 0.048, 0.2, 0.07, 10.9], "1200 to 1400": [0.1, 0.0, 0.0, 0.02, 0.3], "1400 to 1600": [0.1, 0.0, 0.0, 0.01, 0.0], "2000 to 2200": [2.0, 0.001, 0.0, 0.01, 3.3], "2200 to 2400": [3.4, 0.001, 0.0, 0.01, 3.3], "3200 to 3400": [0.1, 0.0, 0.0, 0.01, 0.0]}}, "run_times": ["r²SCAN+rVV10 relaxation, perturbation theory and Allen–Feldman sums in our DFT code, 4 runs (113 to 117 atoms): 633 to 765 s each on 16 vCPUs (AMD EPYC).", "r²SCAN+rVV10 relaxation, perturbation theory with a field and Allen–Feldman sums in our DFT code, 4 runs (111 to 117 atoms): 754 to 883 s each on 16 vCPUs (AMD EPYC)."]}